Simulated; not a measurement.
{"formula": "BaIrIn", "space_group": "C2/m", "property": "optical response and colour of a metal", "method": {"name": "r²SCAN", "program": "dft", "known_error": "In our tests on 21 metals, its reflectance near 633 nm missed the measured one by 4 percentage points in the median, but by 19 to 28 in copper, TiN and AuAl₂, and in an earlier test by 38 in VN."}, "notes": ["The spectrum is that of independent particles, without local fields or spin–orbit coupling. The free electrons' damping isn't calculated, but taken as 0.1 eV. The transitions between bands are smeared by 0.1 eV, and their lifetimes, which would smooth peaks and dips, are left out.", "A reflectance is a flat surface's at normal incidence, and the colour is that of its mirror reflection in daylight. They and ε are means over polarisations. The film is free-standing and has that mean ε, and the sunlight is AM1.5G. The sphere is far smaller than the wavelength, and a value for a range is a mean over photon energy. The dip is the lowest clear local minimum from 390 to 750 nm, and its place is only rough.", "The lowest plasmon is taken as the first energy at which ε₁ rises through zero with an ε₂ under 2, or under 5 if that zero is sharp. The strongest peak of energy loss can lie far higher. Over 8 eV ε₁ often grazes zero, so the plasmon can be many eV wide, and another zero could have counted. Its energy hasn't been tested against measurement."], "values": {"unscreened_plasma_energy_of_free_electrons_eV": 2.54, "least_unscreened_plasma_energy_over_polarisations_eV": 1.77, "polarisation_of_plasmon_and_onset": "in the direction in which the crystal conducts best", "lowest_plasmon_eV": 10.75, "interband_onset_eV": null, "reflectance_percent": {"450 nm": 42, "550 nm": 41, "633 nm": 45, "650 nm": 46}, "permittivity_at_633_nm": {"ε1": 1.7, "ε2": 11}, "dip_in_reflectance": {"wavelength_nm": 520, "reflectance_percent": 38}, "interband_ε2": {"0.5 eV": 50, "0.75 eV": 37, "1 eV": 22, "1.25 eV": 15, "1.5 eV": 14, "2 eV": 11, "3 eV": 12, "5 eV": 5.9}, "colour_CIELAB": {"L*": 70, "a*": 5, "b*": 0, "C*": 5}, "sunlight_absorbed_by_an_opaque_piece_percent": 51, "daylight_through_a_10_nm_film_percent": 40, "width_of_hyperbolic_range_eV": 0.0, "absorption_of_a_small_sphere_in_water_um2_per_um3": {"400 to 700 nm": 18, "700 to 1350 nm": 7.1}, "mean_interband_ε2_from_800_to_2500_nm": 25}, "structure": {"cell": {"a": 13.327, "b": 4.493, "c": 5.924, "beta": 100.86}, "sites": [["Ba", "4i", 0.1212, 0, 0.3435], ["Ir", "4i", 0.2139, 0, 0.9225], ["In", "4i", 0.4107, 0, 0.1647]], "relaxed_in": "r²SCAN", "starting_structure": "a calculated one from the Alexandria database"}, "ground_state": {"method": "r²SCAN", "program": "dft", "energy_above_hull_meV_per_atom": 83, "magnetic_order": "none"}, "notes_on_the_results": {"notes": ["The free electrons' plasma energy is 2.54 eV (3.1 along b, 2.5 at 37° from a and 1.8 at 27° from c). The plasmon is given for light polarised in the direction in which the crystal conducts best. That polarisation's ε₁ first rises through zero at 2.31 eV, but with an ε₂ of 8.2 that is too damped to count as a plasmon. The lowest zero that is sharp, or has little loss, is the plasmon at 10.75 eV.", "Up to 8 eV, the mean ε₂ of the transitions between bands has a local peak of 12 at 3.0 eV. For light polarised in the direction in which the crystal conducts best, the ε₂ of the transitions between bands is already over 1 at 0.3 eV, the lowest energy that is looked at, so no onset is given. A clear window, in which it stays under 1 just above the plasmon, is looked for only where the plasmon lies under 5 eV.", "At 633 nm, by axis, ε is −4.7 + 11i along b, 1.1 + 14i at 43° from a and 8.6 + 9.5i at 33° from c. Depending on the polarisation, the reflectance runs from 35 to 54%, a contrast of 19 points.", "The absorption of a small sphere of it in water has no strong, clear peak between 0.5 and 5 eV, but rises to 81 μm² per μm³ by 5 eV. The sphere's plasmon needs ε₁ near −3.5 and a small ε₂.", "From 0.68 eV to 2.31 eV, ε₁ is negative for one polarisation and positive for another, and that is the widest of several such stretches. But to count as hyperbolic it has to be larger in size than ε₂ in both, and no such range is 0.05 eV wide. Within that stretch it comes nearest at 1.11 eV, where ε is −18 + 26i along b and 5.5 + 7.9i at 28° from c."]}, "run_times": {"this_property": ["r²SCAN single point with independent-particle optics (6 atoms, 360 k-points, 180-point k-mesh for the optics, 109 bands, k·p interpolation between the k-points): 91 s on 4 vCPUs (AMD EPYC)."]}}